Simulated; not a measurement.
{"formula": "ScRuSi", "space_group": "P-62m", "property": "Bader charges", "method": {"name": "r²SCAN, with Bader's analysis of the density", "program": "our DFT code", "known_error": "In our tests on over 100 crystals, our DFT code's and VASP's mean charges of an element differed by 0.01 e in the median, and by about 0.3 e at most, in perchlorates, where our DFT code's match a calculation with all the electrons."}, "notes": ["Sites are numbered by element in the order of the structure's list, and are given only where an element's atoms differ by 0.05 e or more.", "A Bader charge is not an oxidation state: in a salt it's usually smaller, and in an alloy it also counts how the atoms share the space.", "Our own script averages the atoms' charges, and gives any maximum of the density on a bond between two like atoms of a non-metal or metalloid to those atoms.", "Electrons between the atoms, as in an electride, count as an atom's unless the density has a maximum there."], "caution": "The crystal's structure or ground state is in some doubt; see the notes after the results.", "structure": {"cell": {"a": 6.894, "c": 3.357}, "sites": [["Sc", "3f", 0.4009, 0, 0], ["Ru", "3g", 0.7484, 0, 0.5], ["Si", "1a", 0, 0, 0], ["Si", "2d", "1/3", "2/3", 0.5]], "relaxed_in": "r²SCAN", "starting_structure": "a calculated one from the Materials Project"}, "values": {"mean_charges_e": {"Sc": 1.57, "Ru": -0.99, "Si": -0.59}, "charges_of_unlike_sites_e": {"Si1": 0.31, "Si2": -1.04}, "mean_basin_volumes_Å3": {"Sc": 9.9, "Ru": 19.7, "Si": 16.5}}, "ground_state": {"method": "r²SCAN", "program": "our DFT code", "energy_above_hull_meV_per_atom": 0, "magnetic_order": "none"}, "notes_on_the_results": {"notes": ["The remaining notes are on the crystal's structure and ground state.", "Learned potentials relaxed some other structures of this formula and put them higher, and DFT didn't calculate them, so one may still be lower."]}, "run_times": {"this_property": ["Our DFT code, r²SCAN single point with Bader charges (9 atoms, 735 k-points): 17 s on 4 vCPUs (AMD EPYC)."]}}